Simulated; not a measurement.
{"material": "amorphous Si₆₆Ca₃₄ oxynitride with 55% N", "family": "silicate glasses and oxynitrides", "design": {"base": "Si", "second": "Ca", "second_percent": 34, "third": null, "third_percent": 0, "fourth": null, "fourth_percent": 0, "nitrogen": 55}, "nominal_atomic_percent": {"Ca": 14.77, "N": 31.11, "O": 25.45, "Si": 28.67}, "method": "One cell of this glass, which learned potentials quenched from the melt and DFT then relaxed. One cell's values scatter about the glass's. Springs kept the hot anions from pairing. So fast a quench leaves more disorder than a real glass has, and the composition may really crystallise or unmix. VASP then calculated the cells in r²SCAN+rVV10 at one k-point, without spin. A cell counts as relaxed if no force is over 0.15 eV/Å. A learned potential proposes how the ions follow a strain or a field, and directions in which it slides are pinned. That can leave one cell's modulus a fifth too high. The moduli are Voigt's averages, an upper bound. Neighbours are counted within 1.32 times the cation's usual distance to its three nearest anions, and their means are over the cations. The mean bond length averages each kind of bond's median. The formation energy is from the elements' crystals and molecules, whose runs had their own cutoff and k-meshes, with no correction. The electrons' responses are plain r²SCAN's. The spectrum is of independent electrons on a finer mesh, with the empty bands raised by HSE06's shift. Tauc's line is fitted where α is 30,000 to 200,000 per cm, and no gap is given where it ends well below the cells' lowest transitions. The index is at 633 nm, from ε∞ in a finite field, with that spectrum's dispersion.", "check_against_measurements": {"summary": "Against measurements on dense films and bulk glasses of oxides and oxynitrides, this method's mean error, and its root-mean-square error in a change, were: density 1% low and 5% (45 cases); Young's modulus 18% low and 21% (29 cases); index 1% high and 3% (34 cases); dielectric constant κ 3% low and 37% (76 cases); Tauc gap 13% low and 23% (31 cases, and 1 with no value). Over amorphous materials of all sorts, they were 1% high and 2% for 50 bond lengths, and 1% high and 13% for 53 coordination numbers. No formation energy or thermal conductivity was compared.", "properties": {"density": {"bar": "met", "least_change_taken_as_resolved": "12%"}, "Young's modulus": {"bar": "missed, with an error in a change of 21% (23% among films), against a bar of 11% and 64% for predicting no change", "least_change_taken_as_resolved": "26%"}, "refractive index": {"bar": "missed, with an error in a change of 4.1% among films, against a bar of 3.5% and 19% for predicting no change", "least_change_taken_as_resolved": "7%"}, "dielectric constant κ": {"bar": "missed, with an error in a change of 37% (45% among films), against a bar of 15% and 90% for predicting no change", "least_change_taken_as_resolved": "45%"}, "Tauc gap": {"bar": "missed, with an error in a change of 23%, against a bar of 9% and 39% for predicting no change", "least_change_taken_as_resolved": "26%"}, "mean bond length": {"bar": "missed, with an error in a change of 2.7% among films, against a bar of 2% and 22% for predicting no change", "least_change_taken_as_resolved": "4%"}, "mean coordination number": {"bar": "missed, with an error in a change of 13% (15% among films), against a bar of 10% and 69% for predicting no change", "least_change_taken_as_resolved": "17%"}}}, "atoms_in_the_cell": {"Ca": 14, "N": 30, "O": 25, "Si": 28}, "density_g_per_cm3": 2.918, "youngs_modulus_gpa": 132.139, "mean_coordination": 4.81, "mean_bond_length_angstrom": 2.051, "formation_energy_ev_per_atom": -2.083, "static_dielectric_constant": 9.67, "refractive_index": 1.854, "tauc_gap_ev": 5.03, "bulk_modulus_gpa": 99.456, "shear_modulus_gpa": 51.675, "electronic_dielectric_constant": 3.351, "hse06_gap_between_levels_at_gamma_ev": 4.144, "failures": [], "structure_from_the_learned_potential": {"cubic_cell_side_angstrom": 10.757, "positions_angstrom": {"Ca": [[9.631, 0.604, 0.066], [0.941, 6.38, 8.524], [8.64, 4.247, 5.623], [3.242, 0.519, 6.628], [1.939, 9.283, 10.521], [7.591, 5.897, 10.446], [4.902, 6.586, 5.063], [9.146, 3.431, 1.134], [9.063, 7.701, 6.77], [8.536, 0.761, 4.336], [4.48, 4.792, 2.488], [0.12, 2.195, 7.064], [8.353, 7.159, 3.093], [1.765, 0.559, 3.204]], "N": [[0.077, 7.197, 2.738], [10.44, 8.57, 8.703], [0.422, 7.715, 5.543], [2.028, 9.229, 2.179], [0.501, 0.442, 9.011], [5.599, 8.151, 0.596], [5.138, 5.442, 0.251], [2.826, 0.771, 10.651], [0.238, 6.934, 10.675], [4.673, 8.844, 3.202], [8.272, 8.051, 10.473], [3.693, 4.958, 8.514], [10.106, 10.347, 6.439], [6.993, 10.621, 10.662], [2.783, 7.349, 4.286], [8.258, 5.785, 7.745], [10.538, 9.913, 3.695], [7.453, 2.57, 10.578], [4.831, 9.539, 6.024], [5.255, 1.562, 1.535], [5.514, 6.959, 7.561], [2.209, 2.289, 8.189], [2.71, 7.288, 7.14], [4.401, 2.848, 9.765], [10.434, 9.427, 0.834], [6.322, 4.305, 8.704], [2.029, 2.501, 4.908], [5.013, 2.867, 4.09], [6.336, 4.8, 5.892], [4.365, 2.826, 6.563]], "O": [[9.396, 4.586, 9.961], [3.488, 6.99, 1.64], [3.896, 0.47, 3.97], [0.638, 2.714, 2.6], [0.754, 2.487, 0.022], [3.544, 4.836, 4.619], [10.623, 4.515, 7.508], [7.251, 8.96, 2.166], [1.01, 4.858, 1.31], [3.028, 3.062, 1.402], [8.079, 1.395, 2.016], [1.905, 9.677, 5.629], [8.577, 3.042, 8.029], [6.118, 6.606, 2.927], [0.681, 4.937, 4.252], [9.283, 6.208, 4.782], [7.257, 2.311, 5.517], [6.217, 0.247, 3.88], [3.582, 7.361, 9.658], [9.153, 5.549, 1.653], [6.548, 1.381, 8.35], [7.126, 8.175, 5.802], [8.761, 0.007, 8.71], [6.496, 9.462, 8.178], [10.092, 2.665, 4.835]], "Si": [[0.234, 9.502, 5.283], [10.25, 10.147, 8.137], [0.7, 3.299, 4.23], [3.928, 1.933, 0.381], [6.613, 5.495, 7.418], [1.673, 1.468, 9.59], [2.169, 7.926, 5.705], [5.914, 3.179, 5.627], [1.418, 3.32, 1.266], [4.921, 4.463, 9.696], [0.084, 6.491, 4.341], [9.262, 4.559, 8.381], [10.686, 6.141, 1.331], [4.437, 6.971, 0.261], [7.178, 2.802, 8.935], [5.833, 8.082, 2.3], [3.514, 3.307, 5.048], [3.879, 6.657, 8.109], [3.601, 3.216, 8.138], [6.904, 1.354, 0.861], [7.154, 10.731, 8.916], [5.996, 8.605, 6.865], [7.128, 8.977, 0.439], [0.337, 8.939, 2.342], [4.975, 9.967, 4.423], [5.153, 1.395, 3.276], [9.961, 8.253, 10.354], [3.082, 8.131, 2.866]]}}, "structure_relaxed_by_dft": {"cubic_cell_side_angstrom": 10.725, "positions_angstrom": {"Ca": [[9.594, 0.597, 0.056], [0.919, 6.373, 8.474], [8.623, 4.237, 5.612], [3.225, 0.546, 6.586], [1.915, 9.251, 10.501], [7.591, 5.844, 10.413], [4.887, 6.566, 5.057], [9.166, 3.402, 1.113], [9.025, 7.682, 6.724], [8.524, 0.761, 4.318], [4.424, 4.798, 2.483], [0.11, 2.172, 7.037], [8.324, 7.1, 3.065], [1.752, 0.544, 3.251]], "N": [[0.075, 7.172, 2.727], [10.392, 8.529, 8.664], [0.422, 7.695, 5.531], [2.012, 9.218, 2.168], [0.494, 0.429, 8.982], [5.573, 8.146, 0.599], [5.124, 5.429, 0.256], [2.824, 0.747, 10.603], [0.244, 6.904, 10.634], [4.658, 8.838, 3.196], [8.239, 7.994, 10.44], [3.673, 4.946, 8.484], [10.062, 10.32, 6.414], [6.993, 10.586, 10.634], [2.773, 7.335, 4.272], [8.251, 5.779, 7.727], [10.483, 9.881, 3.677], [7.446, 2.566, 10.55], [4.799, 9.513, 6.025], [5.246, 1.543, 1.528], [5.502, 6.94, 7.544], [2.196, 2.273, 8.15], [2.698, 7.304, 7.133], [4.375, 2.844, 9.737], [10.386, 9.388, 0.822], [6.313, 4.304, 8.688], [2.017, 2.486, 4.913], [5.0, 2.881, 4.069], [6.324, 4.8, 5.874], [4.358, 2.824, 6.542]], "O": [[9.414, 4.556, 9.92], [3.476, 6.98, 1.643], [3.886, 0.483, 3.983], [0.637, 2.688, 2.598], [0.76, 2.469, 0.019], [3.512, 4.832, 4.612], [10.603, 4.497, 7.446], [7.246, 8.925, 2.166], [1.025, 4.834, 1.322], [3.031, 3.027, 1.412], [8.071, 1.394, 2.017], [1.891, 9.671, 5.584], [8.553, 3.035, 7.994], [6.086, 6.58, 2.924], [0.674, 4.917, 4.236], [9.253, 6.193, 4.772], [7.243, 2.308, 5.494], [6.208, 0.252, 3.885], [3.563, 7.344, 9.635], [9.132, 5.513, 1.639], [6.521, 1.38, 8.328], [7.086, 8.155, 5.765], [8.738, 0.014, 8.679], [6.483, 9.427, 8.161], [10.053, 2.649, 4.822]], "Si": [[0.215, 9.471, 5.259], [10.213, 10.109, 8.107], [0.695, 3.282, 4.223], [3.926, 1.906, 0.375], [6.603, 5.487, 7.4], [1.671, 1.451, 9.553], [2.163, 7.919, 5.687], [5.902, 3.18, 5.609], [1.425, 3.294, 1.269], [4.903, 4.454, 9.667], [0.089, 6.473, 4.329], [9.254, 4.542, 8.341], [10.668, 6.115, 1.325], [4.424, 6.957, 0.267], [7.159, 2.8, 8.911], [5.814, 8.066, 2.302], [3.499, 3.3, 5.04], [3.864, 6.643, 8.087], [3.583, 3.204, 8.112], [6.892, 1.353, 0.863], [7.133, 10.703, 8.896], [5.968, 8.579, 6.851], [7.112, 8.941, 0.438], [0.32, 8.914, 2.33], [4.967, 9.945, 4.426], [5.148, 1.404, 3.269], [9.922, 8.21, 10.314], [3.068, 8.125, 2.857]]}}, "run_times": ["melt and quench on the learned potential PET-MAD-S 1.6 (with VASP's single points, to correct its pressure), 6 runs (97 to 103 atoms): 5,312 to 5,981 s each on 4 vCPUs (AMD EPYC).", "r²SCAN+rVV10 relaxation in VASP, 6 runs (97 to 103 atoms): 256 to 690 s each on 16 vCPUs (AMD EPYC, Intel Xeon).", "r²SCAN response to a field in VASP, 4 runs (97 to 103 atoms): 845 to 1,074 s each on 16 vCPUs (AMD EPYC, Intel Xeon).", "r²SCAN+rVV10 force constants in VASP, 4 runs (97 to 103 atoms): 319 to 634 s each on 16 vCPUs (AMD EPYC, Intel Xeon).", "r²SCAN+rVV10 elastic constants in VASP, 6 runs (97 to 103 atoms): 473 to 803 s each on 16 vCPUs (AMD EPYC, Intel Xeon).", "HSE06 levels in VASP, 4 runs (97 to 103 atoms): 116 to 198 s each on 16 vCPUs (AMD EPYC).", "r²SCAN optical spectrum in VASP, 4 runs (97 to 103 atoms): 417 to 674 s each on 16 vCPUs (AMD EPYC, Intel Xeon)."]}